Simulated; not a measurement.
{"formula": "Ba2ZrO4", "space_group": "I4/mmm", "property": "point defect", "of": {"defect": "O vacancy", "site": ["O", "4e", 0, 0, 0.1572]}, "method": {"name": "r²SCAN supercell at one k-point, searched from several starting structures in PBEsol, corrected for its size, and set against HSE06's band edges", "program": "VASP 6.6.1, with our DFT code for the band edges and the permittivity, and pydefect 0.10.1 for the correction", "known_error": "Seven anion vacancies' levels were 0.6 eV from measured ones on average; formation energies were 0.5 eV off for Schottky and Frenkel pairs, nearly all in halides, and a like calculation of neutral oxygen vacancies was 0.8 eV off."}, "notes": ["The remaining notes are on the crystal's structure and ground state.", "The gap in r²SCAN is typically 20 to 30% too narrow, by our tests."], "caution": "Some of these results are doubtful; see the notes after them.", "structure": {"cell": {"a": 4.196, "c": 13.474}, "sites": [["Ba", "4e", 0, 0, 0.3527], ["Zr", "2a", 0, 0, 0], ["O", "4c", 0, 0.5, 0], ["O", "4e", 0, 0, 0.1572]], "relaxed_in": "r²SCAN", "starting_structure": "a calculated one from the Materials Project"}, "values": {"host_band_gap_eV": 4.6, "stable_charges": [2, 1, 0], "further_charges_may_be_stable": true, "transition_levels": [{"charges": "+2/+1", "above_valence_band_eV": 2.94, "below_conduction_band_eV": 1.66}, {"charges": "+1/0", "above_valence_band_eV": 4.18, "below_conduction_band_eV": 0.42}], "formation_energy_with_fermi_level_at_valence_band_top_eV": {"+2": -6.18, "+1": -3.23, "0": 0.95}, "formation_energy_with_fermi_level_in_mid_gap_eV": -1.57, "growth_for_these_energies": {"favours_the_defect": "most", "chemical_potentials_from_elements_at_0_K_eV": {"O": -5.65}, "in_equilibrium_with": ["elemental Ba", "solid Ba₃Zr₂O₇ from the Materials Project"]}, "opposite_growth": {"chemical_potentials_from_elements_at_0_K_eV": {"O": -1.1}, "in_equilibrium_with": ["O₂ gas at 1000 K and 1 bar"], "adds_to_formation_energy_eV": 4.55}, "unpaired_electrons": {"+2": 0, "+1": 1, "0": 0}, "capture_of_a_carrier": {"charge_before": 1, "captures": "hole", "zero_phonon_line_eV": 2.94, "relaxation_energy_eV": 0.77, "mean_phonon_energy_meV": 45, "huang_rhys_factor": 17.2, "classical_barrier_to_nonradiative_capture_eV": 1.52, "emission_peak_if_radiative_eV": 2.17, "emission_width_at_300_K_eV": 0.53}}, "ground_state": {"method": "r²SCAN", "program": "our DFT code", "energy_above_hull_meV_per_atom": 0, "magnetic_order": "none"}, "notes_on_the_results": {"notes": ["Charges from +2 to 0 were calculated, in a supercell of 63 atoms whose images lie 11.2 Å apart. There, at one mean-value k-point, away from Γ, VASP relaxed six defect structures with PBEsol, and then, with r²SCAN, the best at each charge that the defect held. A relaxation stops, often at its first step in the second functional, once it is predicted to gain under 4 meV more in the first or 8 meV in the second, and that gain is counted. One that runs out of steps may have up to 50 meV left. The size correction (after Kumagai and Oba) uses a static permittivity of 20 to 44 by axis. Of two sites it is on the one that is lowest at a charge of +2, by 0.45 eV in PBEsol. Its other charges were started only there, and on another site its levels may differ.", "Aligned by the mean electrostatic potential, HSE06's valence-band top lies 0.74 eV below r²SCAN's, and its conduction-band bottom 0.24 eV above r²SCAN's, whose gap is 3.63 eV with the supercell's settings. Unless it is said below, a deep level stays put while those edges move, so its depth changes by that edge's shift.", "At a charge of +2, its nearest Zr (at first 2.12 Å away) moves about 0.2 Å outwards. At a charge of +1, with one unpaired electron and 74% of the atoms' spin on five Ba and one Zr, its nearest Zr (at first 2.12 Å away) moves about 0.15 Å outwards. At a charge of 0, its nearest Zr (at first 2.12 Å away) moves about 0.1 Å outwards.", "At a charge of +1 the defect can capture a hole from the valence-band top, which frees 2.94 eV. The atoms then move, by 2.5 amu^½ Å in mass-weighted distance, and give 0.77 eV to phonons, so the emission peaks at 2.17 eV. Of that relaxation, 0.33 eV is the correction for the cell's size, mostly for the ions' polarisation beyond it. The motion and its forces are only those within the cell. By the forces that set off that motion, the phonons' mean energy is 45 meV, and so the Huang–Rhys factor is 17. That makes the band 0.44 eV wide at half its height in the cold, and 0.53 eV at 300 K. The two states' parabolas cross 1.5 eV up, which is the classical barrier to capture without light. Any error in HSE06's gap passes into these energies. Stiff modes rule the phonons' mean energy, so the Huang–Rhys factor is a lower bound. The hole is taken from its band's edge, though by this method it first traps itself in this crystal, by 0.50 eV, which would lower the zero-phonon line by as much. In our tests in GaN, this method's emission peaks were 0.15 to 0.9 eV too low.", "No run was made at a negative charge, since the search stops where PBEsol shows no level of the defect's own for more electrons, so such a state isn't ruled out.", "O₂ is taken as no richer than at 1000 K and 1 bar, and all else is at 0 K. With the Fermi level less than 3.23 eV above the valence-band top its energy is below zero, so it would form until it had pushed the Fermi level back.", "HSE06 often makes so wide a gap too narrow, by a few tenths of an eV or, in the widest, by over 2 eV, so levels may lie further from one edge or both than is given, and one just inside the true gap may be missed. The edges' error also passes into the formation energies of charged states, and of those with a shallow or localised carrier."]}, "run_times": {"this_property": ["Our DFT code, r²SCAN single point (7 atoms, 72 k-points): 6 s on 4 vCPUs (AMD EPYC).", "Our DFT code, HSE06 single point with band energies (7 atoms, 75 k-points, bands at 3 k-points): 19 s on 16 vCPUs (AMD EPYC).", "Our DFT code, r²SCAN single point with band energies (7 atoms, 147 k-points, bands at 4 k-points): 6 s on 4 vCPUs (AMD EPYC).", "Our DFT code, r²SCAN DFPT Γ-point phonons, permittivity and Born charges with their ground state (7 atoms, 72 k-points, 72-point k-mesh for the density and further k-points of its own for the field's response): 48 s on 4 vCPUs (Intel Xeon Platinum 8259CL).", "pydefect, finite-size charge corrections, 9 runs: 2 to 3 s each on 4 vCPUs (Intel Xeon), summing to 21 s.", "Its runs, timed or not, include those on the perfect crystal, and any on an element, but not those behind its hull of competing phases."]}}